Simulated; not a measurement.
{"formula": "La2CdPdO6", "space_group": "P2_1/c", "property": "band gap", "method": {"name": "HSE06, without phonons or spin–orbit coupling, but for the values that name the coupling", "program": "dft", "known_error": "We have no test on such crystals, and in our tests on nine compounds of Pd, Pt or Ir without moments, none an oxide, fluoride or chloride, HSE06 missed the measured gap by 0.3 eV on average, either way."}, "notes": ["If this gap lies between the filled and the empty d levels of Pd, excitations within that shell can absorb light far below it.", "Coordinates of k are in the reciprocal axes of the conventional cell."], "structure": {"cell": {"a": 5.645, "b": 5.94, "c": 9.848, "beta": 124.8}, "sites": [["La", "4e", 0.2659, 0.061, 0.7487], ["Cd", "2a", 0, 0, 0], ["Pd", "2d", 0.5, 0, 0.5], ["O", "4e", 0.1571, 0.0416, 0.2653], ["O", "4e", 0.2602, 0.6844, 0.0513], ["O", "4e", 0.3828, 0.2161, 0.0615]], "relaxed_in": "r²SCAN", "starting_structure": "a calculated one from the Alexandria database"}, "values": {"band_gap_eV": 2.95, "gap_type": "direct", "valence_top_at": "zone-boundary point k = (0.5, 0.5, −0.5)", "conduction_bottom_at": "zone-boundary point k = (0.5, 0.5, −0.5)", "least_direct_gap_eV": 2.95, "band_gap_with_spin_orbit_eV": 2.91}, "ground_state": {"method": "r²SCAN", "program": "dft", "energy_above_hull_meV_per_atom": 0, "band_gap_eV": 1.74, "magnetic_order": "none"}, "notes_on_the_results": {"notes": ["The gap with spin–orbit coupling is HSE06's, less the 0.04 eV that the coupling takes from the gap in r²SCAN on this structure."]}, "run_times": {"this_property": ["HSE06 single point with band energies (20 atoms, 36 k-points, bands at 6 k-points): 39 s on 16 vCPUs (Intel Xeon).", "r²SCAN+SOC single point with band energies (20 atoms, 36 k-points, with a search for the band edges over many further k-points): 12 s on 16 vCPUs (AMD EPYC).", "Together these used 14 vCPU-minutes.", "Of these, the runs added for a study of the band edges with spin–orbit coupling (methods run: r²SCAN+SOC) used 3.2 vCPU-minutes.", "A calculation may also rest on runs that weren't added for it."]}}